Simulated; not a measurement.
{"formula": "CsPd2F5", "space_group": "Imma", "property": "electronic permittivity and Born charges", "method": {"name": "HSE06 perturbation theory, with the ions held, on the structure from r²SCAN, in its magnetic order", "program": "dft", "known_error": "In our tests of HSE06 on 15 magnetic insulators, beside four in which it gave no value or didn't finish, the electronic permittivity was typically 6% from the measured one, and no crystal's mean error was much over 10%, except in two compounds of Eu, whose values were 20 and 51% too high, but no tested crystal had a moment on a 4d or 5d metal."}, "notes": ["The indices and the reflectance, at normal incidence, hold well below the gap and above the vibrations, and the polarisability is by Clausius and Mossotti's relation. A single permittivity is a mean over directions, and the single index and the reflectance follow from the mean electronic permittivity. The principal indices are listed lowest first, and the birefringence is their spread.", "Tensors have x along a and y in the plane of a and b, and a Born tensor is that of the atom at its site's listed position, with a row for each direction of the field. An element's sites are numbered in the structure's order.", "The structure's stability wasn't tested in HSE06.", "The remaining notes are on the crystal's structure and ground state.", "r²SCAN can choose the wrong magnetic order, or give one to a crystal that really has none."], "caution": "Some of these results are doubtful; see the notes after them.", "structure": {"cell": {"a": 6.47, "b": 7.925, "c": 10.732}, "sites": [["Cs", "4e", 0, 0.25, 0.6105], ["Pd", "4a", 0, 0, 0], ["Pd", "4c", 0.25, 0.25, 0.25], ["F", "4e", 0, 0.25, 0.9174], ["F", "16j", 0.2542, 0.0736, 0.1204]], "relaxed_in": "r²SCAN", "starting_structure": "a measured one from the Crystallography Open Database"}, "values": {"electronic_permittivity": 2.88, "refractive_index": 1.7, "principal_refractive_indices": [1.643, 1.708, 1.738], "birefringence": 0.095, "reflectance_below_the_gap": 0.067, "electronic_polarisability_Å3_per_formula_unit": 12.6, "electronic_permittivity_tensor": [[2.7, 0, 0], [0, 3.02, 0], [0, 0, 2.92]], "born_charges_e": [{"site": "Cs", "mean": 1.4, "tensor": [[1.42, 0, 0], [0, 1.5, 0], [0, 0, 1.28]]}, {"site": "Pd1", "mean": 2.46, "tensor": [[2.37, 0, 0], [0, 2.71, 0.12], [0, 0.21, 2.29]]}, {"site": "Pd2", "mean": 1.86, "tensor": [[0.42, 0, 0.23], [0, 2.49, 0], [-0.22, 0, 2.67]]}, {"site": "F1", "mean": -1.23, "tensor": [[-0.79, 0, 0], [0, -2.01, 0], [0, 0, -0.89]]}, {"site": "F2", "mean": -1.12, "tensor": [[-0.85, -0.18, -0.33], [-0.15, -1.17, -0.69], [-0.29, -0.72, -1.34]]}]}, "ground_state": {"method": "r²SCAN", "program": "dft", "energy_above_hull_meV_per_atom": 0, "magnetic_order": "antiferromagnetic"}, "notes_on_the_results": {"notes": ["Where the gap without exact exchange is narrow or closed, as it is here, HSE06's electronic permittivity can be far off.", "The remaining notes are on the crystal's structure and ground state.", "Without a U, the gap in r²SCAN of a compound with moments on an open d shell can be several times too narrow."]}, "run_times": {"this_property": ["HSE06 single point (16 atoms, 32 k-points, spin-polarised): 74 s on 16 vCPUs (Intel Xeon).", "HSE06 DFPT permittivity and Born charges with their ground state (16 atoms, 32 k-points, 64-point k-mesh for the field's response in a reduced basis, 2×2×2 k-mesh for the exact exchange in that response, spin-polarised): 74 min on 32 vCPUs (AMD EPYC).", "Together these used 40 vCPU-hours."]}}